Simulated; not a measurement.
{"property": "adsorption energy", "adsorbate": "S", "adsorbate_name": "sulfur atom", "adsorbate_formula": "S", "surface": "α-quartz SiO₂(0001) with 9.7 geminal silanols per nm²", "series": ["Adsorption of single atoms on α-quartz SiO₂(0001) with 9.7 geminal silanols per nm², changing the element", "Adsorption of S on hydroxylated SiO₂, changing its form and face"], "definition": "The energy of the slab with one adsorbate, less those of the relaxed clean slab and the free adsorbate, so that a negative one means binding. It has no zero-point, thermal or spin–orbit term.", "method": "Plane-wave PAW DFT, with a dipole correction and Gaussian smearing of 0.01 eV, extrapolated to none. r²SCAN+rVV10 relaxed the slabs at a cutoff of 570 eV with the Γ point. rev-vdW-DF2, RPBE-D3, HSE06-D3 and ωB97M-V are self-consistent single points on those structures, at 510 eV (570 for ωB97M-V). D3 is the dftd3 library's, with zero damping for RPBE and Becke–Johnson damping for HSE06. The free adsorbate is in a box, at Γ. The DFT code's cutoffs are the middle of a smooth edge, and its single points have its search for lower electronic states. The slab's runs have no spin, and that with the adsorbate was tested for a magnetic state.", "slab": "The slab was cut from the bulk crystal, with five planes of Si. Its lowest layers are held at the bulk's places, and their cut bonds are capped with OH. Its top was annealed with the learned potential PET-MAD-S 1.6, and r²SCAN+rVV10 then chose among several forms. Its cell has 35 Si, 84 O and 28 H, and one adsorbate on one side, which is 0.70 per nm².", "search": "The learned potential PET-MAD with D3 proposed poses from 64 starts and 8 further moves, and a second search proposed other sites for a product. DFT took a few steps in 11 trials, starting with 0 or 2 unpaired electrons, and went on to relax 5. The search didn't look for reactions with the surface or for sites beneath it, which may lie lower. Starts were put in contact, so a barrier may lie between the gas and a structure here.", "known_errors": "Against 14 measured energies of small molecules on hydroxylated silica, r²SCAN+rVV10 failed our check. It missed them by 0.51 eV on average (95% of their mean), mostly binding too strongly, and changes between like cases by 0.30 eV (326%). The other methods' errors in the energies were 83% in rev-vdW-DF2, 78% in RPBE-D3, 101% in HSE06-D3 and 93% in ωB97M-V. All but one of those cases set a powder against the best site of a small patch of glass, which has deep hollows and strained Si. They leave out additions across a Si–O bond, by a rule made after the first results. On quartz, the one crystal, r²SCAN+rVV10's error was 5%. None of those adsorbates was a radical or a reactive fragment. In 76 adsorptions of molecules on silicon and, less often, its oxide and nitride, mostly weak ones, the mean differences from our values corrected to CCSD(T) were 8% (0.05 eV) for r²SCAN+rVV10, 10% for rev-vdW-DF2, 12% for ωB97M-V, 15% for RPBE-D3 and 17% for HSE06-D3. In 70 random cases, two searches that were at least as thorough as this one differed by over 0.05 eV in five (by up to 1.2 eV, or about 50%), and in a sixth only one of them found a minimum with the molecule whole. So a lower structure is missed in a few per cent or more. In 25 cases, 1.3 to 2 times the area moved the energy by 0.02 eV on average (1%), and 0.19 at most. In 27 cases on nine crystalline faces, a slab half as thick again moved it by 0.01 eV on average (1%) and 0.08 at most, but on rutile TiO₂(110) the thickness moved it by up to 0.3 eV (12%).", "adsorption_energy_eV": {"r²SCAN+rVV10": -0.51, "rev-vdW-DF2": -0.71, "RPBE-D3": -0.36, "HSE06-D3": -0.56, "ωB97M-V": -0.45}, "lower_product_from_another_start": {"about": "So in r²SCAN+rVV10 the whole adsorbate is at best metastable. The barrier to this wasn't calculated and may be high, and other products may lie lower.", "binding": "It has become HOS (with OH from the slab, bonded to the surface's Si). Within the slab 1 Si–O bond opened.", "energy_from_the_same_zero_eV": {"r²SCAN+rVV10": -1.13, "rev-vdW-DF2": -1.28, "RPBE-D3": -1.09, "HSE06-D3": -1.18, "ωB97M-V": -1.01}}, "in_r²SCAN+rVV10": {"geometry": {"about": "A bond here is a distance within 0.4 Å of the sum of two covalent radii, or 0.3 Å with H.", "binding": "It is bonded to 1 O of the surface. It accepts 1 hydrogen bond.", "bonds_to_the_surface": {"adsorbate S to surface O (which had bonds to 1 H and 1 Si)": {"ang": [1.81], "bond_index_ICOBI": [0.73]}}, "hydrogen_bonds_ang": [{"surface O–H···S": 1.95}], "height_of_its_lowest_S_over_the_outermost_O_ang": 1.43, "largest_move_in_the_slab_but_for_H_ang": {"O": 0.4}, "shortest_distance_to_its_periodic_images_ang": 12.88}, "parts_of_the_energy_eV": {"straining_the_slab": 0.71, "joining_the_two_in_those_shapes": -1.22}, "rVV10's_term_within_the_whole_eV": -0.13, "bader_charges_e": {"net_on_the_adsorbate's_atoms": -0.12, "at_its_closest_bonds_before_and_after": {"surface O (which had bonds to 1 H and 1 Si)": [-1.5, -1.38]}}, "shift_of_the_vacuum_level_on_adsorption_eV": 0.37, "moments_muB": {"free_adsorbate": 2.0, "clean_slab": 0.0, "slab_with_the_adsorbate": 0.0, "of_which_on_the_adsorbate_by_hirshfeld": 0.0}, "vibrations": {"about": "Harmonic and unscaled. The slab is fixed but for atoms bonded to the adsorbate (unless 6.5 or more times as heavy as their partner), so some modes are partly the slab's. The zero-point change is with all of it fixed. The adsorbed list has only modes with over 12% of their kinetic energy on the adsorbate, so it may lack the S–O stretching against the surface, in which mostly the slab's lighter atom moves. Modes against the surface are rough, and those under 100 cm⁻¹ aren't listed.", "adsorbed_per_cm": [699], "change_of_zero_point_energy_on_adsorption_eV": 0.04}, "other_relaxed_structures": [{"binding": "It is bonded to 1 O of the surface. It accepts 1 hydrogen bond.", "closest_bonds": ["adsorbate S to surface O (which had bonds to 1 H and 1 Si), 1.80 Å"], "energy_from_the_same_zero_eV": -0.4}, {"binding": "No atom of it is within bonding distance of the surface, and it has no ordinary hydrogen bond.", "moment_muB": 2.0, "energy_from_the_same_zero_eV": -0.24}], "structure": {"about": "In Å, from the slab's nearest atom, with z along the outward normal.", "cell_ang": [[12.878, 0.0, 0.0], [-6.439, 11.153, 0.0], [0.0, 0.0, 26.0]], "adsorbate": ["S 0.91 0.33 1.53"], "nearest_atoms_of_the_slab": ["O 0.00 0.00 0.00", "H 2.65 0.59 0.71", "H -0.30 -1.02 -0.01", "Si -0.48 1.40 -0.77", "O 3.57 0.80 0.29", "O 0.85 2.16 -1.24", "O -1.40 2.33 0.19", "O -0.47 -2.42 0.08", "H 3.81 2.40 0.16", "H -2.36 2.11 0.21"]}}, "orbital_levels_from_the_vacuum_eV": {"about": "A thin slab's edges differ from a thick crystal's, and may be those of either face. An empty level within 1.2 eV of the vacuum is left out.", "r²SCAN+rVV10": {"clean_slab_over_the_whole_zone": {"highest_filled": -8.37, "lowest_empty": -1.91}, "free_adsorbate": {"highest_filled": -6.37, "lowest_empty": -5.07}, "with_the_adsorbate_on_the_mesh": {"highest_filled": -5.95, "lowest_empty": -2.88, "shares_of_those_on_the_adsorbate": [0.75, 0.6]}}, "HSE06": {"clean_slab_over_the_whole_zone": {"highest_filled": -9.29, "lowest_empty": -1.64}, "free_adsorbate": {"highest_filled": -7.0, "lowest_empty": -4.73}, "with_the_adsorbate_on_the_mesh": {"highest_filled": -6.53, "lowest_empty": -2.32, "shares_of_those_on_the_adsorbate": [0.75, 0.56]}}}, "runs_below": "They are those on the slab with its adsorbate, and any that ran out of memory. The references' had like inputs, and are left out with their warnings. The first steps were stopped after six on purpose, which the DFT code can call a failure.", "run_times": ["search for poses with the learned potential PET-MAD-S 1.6.0 and D3 (148 atoms): 820 s on 16 vCPUs (AMD EPYC).", "r²SCAN+rVV10 first steps from several poses in the DFT code, 3 runs (148 atoms): 169 to 358 s each on 8 vCPUs (AMD EPYC).", "r²SCAN+rVV10 relaxation, 2 runs (148 atoms): 86 to 333 s each on 8 vCPUs (AMD EPYC).", "relaxations with a learned potential, and not DFT (148 atoms): 9 s on one shared H100.", "r²SCAN+rVV10 forces at displaced structures, for vibrations, in the DFT code (148 atoms): 374 s on 8 vCPUs (AMD EPYC).", "r²SCAN+rVV10 single point, 4 runs (148 atoms): 217 to 672 s each on 8 vCPUs (AMD EPYC, Intel Xeon).", "rev-vdW-DF2 and RPBE single points, 2 runs (148 atoms): 32 to 33 s each on 8 vCPUs (AMD EPYC).", "HSE06 single point, 2 runs (148 atoms): 245 to 599 s each on 8 vCPUs (AMD EPYC, Intel Xeon).", "ωB97M-V single point, 2 runs (148 atoms): 885 to 2,436 s each on 8 vCPUs (AMD EPYC, Intel Xeon)."]}